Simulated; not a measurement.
{"formula": "Fe5Pd", "space_group": "Cmmm", "property": "orbital make-up of the electronic states", "method": {"name": "r²SCAN, with Löwdin's projections of the states", "program": "our DFT code", "known_error": "In our tests on 61 crystals, our DFT code and VASP agreed within 0.05 eV on a centre and 1 point on a share nine times in ten, but another choice of orbitals often changes a share by 10 to 60% of itself, and typically moves a centre by 0.1 eV, or by 0.3 for an early metal's d and 0.7 for a metal's p."}, "notes": ["Our DFT code projects the states on free atoms' orbitals, made orthogonal by Löwdin's method, and our own script averages over energy, so counts and shares are approximate.", "A shell's centre is the mean energy of the middle 80% of its filled states, over all its element's atoms, and its marks are the means around their 10% and 90% points. Its count includes its share of the bonds, so a formally empty shell has one too.", "Energies are from the Fermi level, and states are counted down to −12 eV. A shell may have gaps between its marks, so its centre is a mean and needn't be a level. Weight in a distant band can pull a mark far out, and the centre too.", "Densities of states are of both spins, and are converged to about 5%, except beside narrow peaks and in dips. Those at the Fermi level are averaged over about 0.1 eV, so beside a steep edge they take in its tail.", "The rest of the states lies in shells that aren't named, such as most elements' outer s, or in no orbital, as between the atoms. Most metals' empty p shells aren't projected on, so their neighbours' counts and shares take in part of that weight.", "The remaining notes are on the crystal's structure and ground state.", "r²SCAN puts the magnetic metals Cr, Fe and Co too low in energy beside many of their compounds, so one that has been made can seem unstable, most of all where that element is among its competing phases.", "r²SCAN can give a metal moments that are too large, or that the real one lacks, and can choose the wrong order."], "values": {"filled_shells": {"Fe 3d": {"electrons_per_atom": 6.7, "centre_eV": -2.71, "lower_mark_eV": -4.9, "upper_mark_eV": -0.9}, "Pd 4d": {"electrons_per_atom": 9.3, "centre_eV": -4.19, "lower_mark_eV": -5.8, "upper_mark_eV": -2.0}}, "states_at_the_fermi_level_per_eV_per_atom": 0.58, "mean_states_per_eV_per_atom_in_ranges_from_the_fermi_level": {"−1.5 to 0 eV": 1.01, "−0.3 to 0 eV": 0.59, "0 to 0.3 eV": 0.68, "0 to 1.5 eV": 0.69}, "shares_at_the_fermi_level_percent": {"Fe 3d": 72, "Pd 4d": 8, "the rest": 20}, "states_at_the_fermi_level_per_eV_per_atom_of_its_element": {"Fe 3d": 0.5, "Pd 4d": 0.26}}, "structure": {"cell": {"a": 2.973, "b": 12.293, "c": 4.112}, "sites": [["Fe", "2a", 0, 0, 0], ["Fe", "4i", 0, 0.332, 0], ["Fe", "4j", 0, 0.1717, 0.5], ["Pd", "2c", 0.5, 0, 0.5]], "relaxed_in": "r²SCAN", "starting_structure": "a calculated one from the Alexandria database"}, "ground_state": {"method": "r²SCAN", "program": "our DFT code", "energy_above_hull_meV_per_atom": 29, "magnetic_order": "ferromagnetic"}, "notes_on_the_results": {"notes": ["Within 1.5 eV of the Fermi level the density of states, per eV and atom and averaged over about 0.1 eV, is highest (1.60) at −1.30 eV. Within 1.5 eV of the Fermi level it is lowest (0.56) at −0.05 eV."]}, "run_times": {"this_property": ["Our DFT code, r²SCAN single point with density of states (6 atoms, 1,296 k-points, 8,464-point k-mesh for the density of states, spin-polarised): 69 s on 16 vCPUs (AMD EPYC)."]}}